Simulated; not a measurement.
{"formula": "YRh5Sb2", "space_group": "Immm", "property": "orbital make-up of the electronic states", "method": {"name": "r²SCAN, with Löwdin's projections of the states", "program": "our DFT code", "known_error": "In our tests on 61 crystals, our DFT code and VASP agreed within 0.05 eV on a centre and 1 point on a share nine times in ten, but another choice of orbitals often changes a share by 10 to 60% of itself, and typically moves a centre by 0.1 eV, or by 0.3 for an early metal's d and 0.7 for a metal's p."}, "notes": ["Our DFT code projects the states on free atoms' orbitals, made orthogonal by Löwdin's method, and our own script averages over energy, so counts and shares are approximate.", "A shell's centre is the mean energy of the middle 80% of its filled states, over all its element's atoms, and its marks are the means around their 10% and 90% points. Its count includes its share of the bonds, so a formally empty shell has one too.", "Energies are from the Fermi level, and states are counted down to −12 eV, or −17 for Y 4d, Sb 5s and Sb 5p. A shell may have gaps between its marks, so its centre is a mean and needn't be a level. Weight in a distant band can pull a mark far out, and the centre too.", "Densities of states are of both spins, and are converged to about 5%, except beside narrow peaks and in dips. Those at the Fermi level are averaged over about 0.1 eV, so beside a steep edge they take in its tail.", "The rest of the states lies in shells that aren't named, such as most elements' outer s, or in no orbital, as between the atoms. Most metals' empty p shells aren't projected on, so their neighbours' counts and shares take in part of that weight.", "The d shell of Y is wide enough to take in part of the neighbours' states, so its weight in the filled states and at the Fermi level can be too high.", "These states are calculated without spin–orbit coupling, which would split Sb 5p."], "values": {"filled_shells": {"Y 4d": {"electrons_per_atom": 1.9, "centre_eV": -2.29, "lower_mark_eV": -6.3, "upper_mark_eV": -0.4}, "Rh 4d": {"electrons_per_atom": 8.4, "centre_eV": -2.42, "lower_mark_eV": -4.7, "upper_mark_eV": -0.6}, "Sb 5s": {"electrons_per_atom": 1.5, "centre_eV": -10.62, "lower_mark_eV": -11.4, "upper_mark_eV": -5.8}, "Sb 5p": {"electrons_per_atom": 3.2, "centre_eV": -4.49, "lower_mark_eV": -5.9, "upper_mark_eV": -1.5}}, "states_at_the_fermi_level_per_eV_per_atom": 0.66, "mean_states_per_eV_per_atom_in_ranges_from_the_fermi_level": {"−1.5 to 0 eV": 1.23, "−0.3 to 0 eV": 0.97, "0 to 0.3 eV": 0.53, "0 to 1.5 eV": 0.53}, "shares_at_the_fermi_level_percent": {"Rh 4d": 75, "Sb 5p": 9, "Y 4d": 7, "Sb 5s": 2, "the rest": 7}, "states_at_the_fermi_level_per_eV_per_atom_of_its_element": {"Y 4d": 0.39, "Rh 4d": 0.79, "Sb 5s": 0.055, "Sb 5p": 0.23}}, "structure": {"cell": {"a": 3.87, "b": 7.16, "c": 10.423}, "sites": [["Y", "2a", 0, 0, 0], ["Rh", "2d", 0.5, 0, 0.5], ["Rh", "8l", 0, 0.1964, 0.3676], ["Sb", "4j", 0.5, 0, 0.2535]], "relaxed_in": "r²SCAN", "starting_structure": "a calculated one from the Alexandria database"}, "ground_state": {"method": "r²SCAN", "program": "our DFT code", "energy_above_hull_meV_per_atom": 88, "magnetic_order": "none"}, "notes_on_the_results": {"notes": ["Within 1.5 eV of the Fermi level the density of states, per eV and atom and averaged over about 0.1 eV, is highest (1.83) at −1.15 eV. Within 1.5 eV of the Fermi level it is lowest (0.33) at +0.65 eV."]}, "run_times": {"this_property": ["Our DFT code, r²SCAN single point with density of states (8 atoms, 10×10×10 k-mesh, 19×19×19 k-mesh for the density of states): 95 s on 16 vCPUs (Intel Xeon)."]}}